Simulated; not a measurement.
{"material": "amorphous C₄₈Si₂₄H₁₇N₁₁ at 2.018 g/cm³", "nominal_atomic_percent": {"C": 48.0, "H": 17.0, "N": 11.0, "Si": 24.0}, "how_its_cells_were_made": "Learned potentials (NEPs) cooled 6 melts of about 114 atoms (starting temperature 3800 to 4000 K) at 8.4 to 35 K/ps, at the stated density. Of several coolings of each, the amorphous one of lowest energy was annealed by the learned potential PET-MAD. The amorphous ones were 5 from NEP89. VASP, in r²SCAN+rVV10 without spin, then relaxed each glass's atoms at 0 K. Springs hindered gas molecules from forming while it was hot. The density is an input. So fast a quench leaves far more dangling bonds than a real film has, and the composition may really crystallise or unmix.", "remarks": ["Some of these results are doubtful; see the notes after them."], "cell": "Number 5 of 5. One cell's values scatter about the glass's.", "atoms_in_the_cell": {"C": 56, "H": 20, "N": 12, "Si": 28}, "structure": {"method": "A learned potential's quench, last relaxed in r²SCAN+rVV10 by our DFT code.", "cubic_cell_side_angstrom": 11.067, "positions_angstrom": {"C": [[1.57, 3.39, 4.05], [7.67, 10.87, 6.39], [4.87, 3.09, 10.11], [8.99, 7.96, 0.19], [2.95, 0.65, 1.77], [4.92, 9.79, 5.91], [4.8, 1.1, 4.02], [9.1, 0.22, 1.22], [3.42, 8.61, 8.61], [7.31, 6.53, 7.15], [9.29, 9.12, 3.11], [4.34, 10.59, 10.24], [10.19, 5.09, 8.96], [10.03, 8.85, 4.25], [4.79, 4.28, 11.05], [3.63, 5.73, 3.04], [3.52, 8.41, 0.84], [2.91, 1.92, 1.38], [1.77, 10.29, 3.34], [3.97, 11.05, 3.98], [5.77, 2.15, 10.56], [8.57, 3.53, 10.59], [9.64, 9.48, 5.55], [3.22, 8.68, 4.48], [1.24, 5.92, 5.57], [0.21, 1.07, 10.69], [5.56, 4.2, 6.51], [6.5, 2.55, 0.76], [7.99, 4.56, 9.82], [1.98, 9.02, 3.98], [7.99, 2.53, 0.4], [4.03, 5.46, 11.05], [5.91, 1.38, 4.91], [0.73, 6.11, 4.17], [1.07, 4.47, 1.49], [5.87, 3.97, 1.08], [4.49, 4.17, 7.34], [5.9, 6.58, 2.11], [8.28, 5.7, 7.64], [8.8, 5.28, 8.94], [4.97, 0.94, 7.96], [6.98, 7.32, 2.27], [8.13, 8.01, 10.39], [1.39, 9.88, 10.87], [4.09, 9.82, 4.81], [2.55, 6.04, 5.86], [10.2, 10.44, 0.86], [8.98, 1.49, 0.56], [3.83, 7.53, 7.75], [6.63, 7.69, 7.67], [10.77, 3.96, 9.52], [0.23, 10.81, 0.04], [10.16, 1.89, 10.87], [8.27, 9.72, 5.66], [2.84, 0.04, 3.09], [9.93, 3.17, 10.32]], "H": [[9.26, 3.42, 3.98], [6.92, 4.69, 9.75], [3.01, 2.21, 0.34], [0.26, 3.71, 1.6], [10.77, 5.73, 8.29], [7.6, 9.11, 5.04], [7.47, 4.6, 3.75], [8.55, 1.37, 8.53], [6.29, 1.81, 1.56], [6.69, 4.67, 0.87], [8.76, 5.08, 6.87], [0.86, 10.45, 2.77], [7.06, 8.3, 1.83], [0.52, 5.57, 6.29], [7.85, 7.01, 2.85], [6.74, 10.19, 2.31], [4.54, 1.86, 3.29], [2.75, 2.73, 2.08], [1.09, 1.51, 10.23], [10.79, 5.69, 4.06]], "N": [[1.06, 2.5, 4.61], [2.2, 5.05, 8.69], [1.38, 4.83, 0.34], [0.46, 7.89, 1.88], [5.26, 6.97, 5.29], [2.35, 2.28, 8.43], [0.39, 0.64, 6.94], [0.43, 3.53, 6.95], [7.09, 10.38, 9.18], [6.55, 4.54, 4.2], [0.54, 9.11, 7.98], [1.51, 7.24, 10.25]], "Si": [[1.18, 3.67, 8.42], [8.93, 2.57, 5.18], [5.81, 0.48, 9.61], [4.51, 8.71, 10.23], [6.29, 5.73, 5.75], [10.54, 10.1, 7.19], [10.04, 8.71, 1.47], [1.9, 5.04, 3.11], [7.75, 0.69, 4.66], [3.71, 10.55, 8.45], [5.42, 4.93, 2.74], [3.1, 10.33, 0.5], [1.63, 8.21, 0.62], [0.54, 7.91, 3.64], [3.3, 5.7, 7.52], [2.31, 5.7, 10.27], [6.81, 8.6, 9.3], [1.79, 0.74, 7.93], [11.02, 2.2, 6.21], [4.21, 6.77, 1.4], [5.19, 8.11, 6.63], [3.68, 6.86, 4.62], [5.82, 0.23, 6.44], [1.52, 8.7, 9.22], [6.56, 3.07, 5.43], [8.44, 11.01, 8.12], [8.15, 10.55, 2.68], [4.11, 2.63, 8.4]]}}, "density": {"method": "It's an input.", "g_per_cm3": 2.02}, "pressure": {"method": "The static pressure at that density, in r²SCAN+rVV10 by our DFT code.", "known_error": "It was within 1.5 GPa of VASP's in 19 films. It depends on the quench, and isn't a prediction of a deposited film's stress.", "gpa": -2.8}, "thermal_conductivity": {"method": "Calculated by the harmonic theory of Allen and Feldman, in r²SCAN+rVV10 without spin, by our plane-wave PAW DFT code. That relaxed the cell's atoms again at its volume, to 0.003 eV/Å, and found its force constants by perturbation theory, at 500 eV and the k-point (¼, ¼, ¼). They were interpolated to 4×4×4 wavevectors. The long-ranged forces of the Born charges are left out in this cell, where the filled and empty levels at that k-point, which may be a defect's, lie within 0.5 eV, and the levels there are smeared by 0.05 eV. A mode's diffusivity sums its couplings to the others by the heat flux, and we gave that sum's delta function a Gaussian's standard deviation of 1.8 meV, which is four spacings of the lower half of the modes. The modes have Bose–Einstein statistics, and the structure is frozen at every temperature. Anharmonicity, the long free paths of sound waves, any electrons' heat and a film's interfaces are left out.", "known_error": "It failed its check, and can read far too low. For 17 films of silicon nitride, silicon and carbon at room temperature, it gave a median 0.7 of the measured value, and 0.4 to 1.0 for eight in ten. It told them apart no better than one constant does. Hydrogenated silicon came out at a third of the measured value, and a bulk diamond-like carbon at under a tenth. Three carbon films read 0.8 to 1.5 at room temperature, and 0.4 to 0.9 at 100 K.", "at_300_k_w_per_m_k": 0.833, "along_x_y_and_z_at_300_k_w_per_m_k": [0.825, 0.835, 0.841], "by_temperature_w_per_m_k": {"100 K": 0.363, "150 K": 0.548, "200 K": 0.679, "250 K": 0.77, "300 K": 0.833, "400 K": 0.912, "500 K": 0.956, "600 K": 0.982}}, "notes_on_the_results": {"remarks": ["1 of the 6 melts ended with crystallites or stacked layers, and is left out."]}, "run_times": ["r²SCAN+rVV10 relaxation, perturbation theory and Allen–Feldman sums in our DFT code (116 atoms): 585 s on 16 vCPUs (AMD EPYC)."]}